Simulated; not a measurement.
{"step": "Si3H8* → SiH3SiHSiH3* + H*", "covered_by": "CO*, 6 in the cell, or 5.7 a nm²", "face": "δ-Ni₂Si(100)", "about": "Part of a network of reactions for the thermal atomic layer deposition of Ni2Si on itself. The slab was cut from the crystal at rev-vdW-DF2's lattice (a = 5.016, b = 3.715, c = 7.040 Å), and is 6.9 Å thick, with its lowest 44% of atoms held and Ni outermost. In rev-vdW-DF2 it had the lowest surface energy, by only 1 to 3%, of 57 endings of 9 low-index faces that aren't polar, each in its smallest cell, at chemical potentials midway between those of the film's equilibria with its two neighbouring solids. In rev-vdW-DF2's tests of this slab with Cl, CO and an adatom, a finer k-mesh than the energies' moved an energy of adsorption by up to 0.007 eV (0.5%), a wider cell (where the site was the same) by 0.009 eV (0.7%), and more held layers by 0.07 eV (5.0%), where the percentages are of those energies' mean size. The film is taken to be this form of the crystal, though it may grow in another, or be amorphous.", "method": "Plane-wave PAW DFT in our DFT code. rev-vdW-DF2 made the structures and vibrations, from starts that learned potentials proposed, and r²SCAN+rVV10, optB88-vdW and RPBE are single points on those structures. optB88-vdW is close kin to rev-vdW-DF2, so their agreement shows little. RPBE has no dispersion, so it binds large fragments too weakly, to the slab and to each other. A star marks what is adsorbed. Energies are electronic, with no zero-point energy unless they say so. PET-MAD ran with D3 dispersion. The slab is Ni48Si24, with its lowest 32 atoms held, in a cell of 1.05 nm² by 25 Å, with a dipole correction. Its k-mesh is 2×2 shifted for structures and 3×3 for energies, which are extrapolated from a Gaussian smearing of 0.2 eV. Each energy had a search for lower electronic states. rev-vdW-DF2's also tested for a magnet, and the other methods have spin only where it found one. In a bond or a structure the slab's atoms are marked (s) and the layer's (l), and z is from the slab's highest atom under the layer alone. Atoms count as bonded within 1.22 times the sum of their covalent radii plus 0.1 Å, and hollows of different stacking aren't told apart. Wavenumbers are with the slab held still, so by the reduced mass the stretch of a bond to one of its atoms is too low, by up to about half where that atom is much the lighter. The layer is held still too, so the stretch of a heavy atom's bond to one of its light atoms can be several times too low. The layer's copies are spectators, and whatever the equation names is added to them. Every structure has that same count, which stay whole on the slab but are arranged anew, and its energy is taken against the layer alone, as its own search arranged it, which needn't be the lowest way. What is added can squeeze the spectators into the rest of a small cell, which can cost more than on a wide face at this coverage. Only a metal atom that is added, bare or in a complex, may bond to spectators, and not if one of its ligands is their like. Any other bond to one counts as another species, and so as another step. Whether such a layer would form, or last at a process's temperature, isn't tested here. Each reactant and product is at its lowest found, in a cell of its own with the whole layer. But Si3H8* was sought by landing the free molecule, so a lower form may lie behind a barrier. A path may pass through such a form, and the values still count from the given one.", "the_layer_alone_in_rev-vdW-DF2": {"copies_by_their_bonds": {"C to 1 Ni": 6}}, "search": "The learned potential PET-MAD began 18 scans and 40 guesses with the bonds half made, tried tops in 32 further arrangements of the spectators, and refined the lowest. DFT tried 3 of its lowest paths, and a lower one may exist. Moves between sites, of the spectators too, are taken to be faster than the step.", "known_errors": ["Against 15 barriers of small molecules on Ru, Rh, Ir and NiAl, derived from measurements (three are those of functionals that match molecular beams, one of them RPBE), the mean absolute error was 0.41 eV (46% of the mean size) in rev-vdW-DF2, 0.50 (55%) in r²SCAN+rVV10, 0.35 (39%) in optB88-vdW and 0.16 (18%) in RPBE. On average rev-vdW-DF2 put the 7 from the gas 0.56 eV (77%) too low, the 5 splittings on the surface 0.29 eV (31%) too low and the 3 recombinations 0.28 eV (22%) too high. In rev-vdW-DF2, 29 differences between them of over 0.2 eV (0.87 on average) were 58% off, and 86% had the right sign. So rev-vdW-DF2 missed our pass mark (0.2 eV and 25%, with differences under 50% off and 85% right in sign). RPBE met it. Trends between faces are barely tested. No measured case had a halogen, a precursor or a large ligand, or was on Mo or a silicide.", "That check is of clean faces. Among spectators only two values were checked, water's binding among O on Ru and CO's barrier to burning among O on Rh (with 0.44 of a layer, against the measured 0.5), and the mean absolute error was 0.18 eV (20% of the mean size) in rev-vdW-DF2, 0.33 (37%) in r²SCAN+rVV10, 0.18 (21%) in optB88-vdW and 0.27 (30%) in RPBE. These are too few for a pass.", "A lower arrangement may exist. A fragment that is no step's reactant has seldom had such a start.", "Of 161 random states and tops on covered faces, a search twice as long from another seed found one lower by over 0.1 eV for 29 (18%), by 1.12 eV at most, and only a higher one for 25. It found one for 1 of the 2 that had none.", "In 14 random cases with no spin in the narrower cells, VASP's r²SCAN+rVV10 gave the saddles' heights over their two ends within 0.008 eV of this program's on average (1.0% of their mean size), and 0.04 eV at worst."], "outcome": "The top is a saddle that was converged on DFT's forces, with a negative curvature along its mode. DFT relaxations from its two sides gave the structures before and after it. Those could stop at 0.05 eV/Å, so either may be a shelf and no true minimum.", "top_above_the_reactants_eV": {"covered": {"rev-vdW-DF2": 0.39, "r²SCAN+rVV10": 0.47, "optB88-vdW": 0.41, "RPBE": 0.66, "range": "0.27 eV, 56% of their mean size (0.08 eV without RPBE)"}, "clean": {"rev-vdW-DF2": 0.49, "r²SCAN+rVV10": 0.52, "optB88-vdW": 0.48, "RPBE": 0.29}}, "top_above_the_free_molecule_eV": {"covered": {"rev-vdW-DF2": -1.05, "r²SCAN+rVV10": -1.21, "optB88-vdW": -1.04, "RPBE": 0.44, "range": "1.65 eV, 176% of their mean size (0.17 eV without RPBE)", "signs": "differ, but only by RPBE's"}, "clean": {"rev-vdW-DF2": -3.01, "r²SCAN+rVV10": -3.42, "optB88-vdW": -2.74, "RPBE": -1.93}}, "top_above_the_products_eV": {"covered": {"rev-vdW-DF2": 0.93, "r²SCAN+rVV10": 1.18, "optB88-vdW": 0.81, "RPBE": 0.58, "range": "0.60 eV, 69% of their mean size (0.37 eV without RPBE)"}, "clean": {"rev-vdW-DF2": 1.27, "r²SCAN+rVV10": 1.51, "optB88-vdW": 0.95, "RPBE": 0.95}}, "reaction_energy_eV": {"covered": {"rev-vdW-DF2": -0.54, "r²SCAN+rVV10": -0.71, "optB88-vdW": -0.4, "RPBE": 0.08, "range": "0.79 eV, 183% of their mean size (0.31 eV without RPBE)", "signs": "differ, but only by RPBE's"}, "clean": {"rev-vdW-DF2": -0.78, "r²SCAN+rVV10": -0.99, "optB88-vdW": -0.46, "RPBE": -0.66}}, "rise_of_the_top_from_the_clean_face_eV": {"rev-vdW-DF2": 1.96, "r²SCAN+rVV10": 2.21, "optB88-vdW": 1.69, "RPBE": 2.38, "range": "0.69 eV, 33% of their mean size (0.52 eV without RPBE)", "signs": "agree"}, "entrance": "PET-MAD pressed the molecule through the layer onto the slab and lifted it off in several ways, and DFT relaxed only the highest point of the lowest one or two, with the height of its centre held and springs that keep its bonds from stretching far, which can raise it. A point whose layer then moved by over 0.8 Å is passed over, so the easiest way in may be lower. It lay 4.7 Å from the slab, and at -0.21 eV against the free molecule in rev-vdW-DF2. So no clear barrier over the gas was seen, but the potential may hide one further in. The layer moved by up to 0.3 Å in that relaxation, so a point further in may lie higher.", "rates": {"about": "By transition-state theory, at kT/h over the highest in free energy of the top and the two sides, with no tunnelling, diffusion or count of equivalent paths. Where two fragments meet, a constant is per site, and is to be multiplied by both coverages. The adsorbate's atoms vibrate harmonically on a rigid slab, with imaginary modes and those under 50 cm⁻¹ raised to that, which understates the entropy of what is loosely bound. They leave out the layer's own vibrations and the entropy of its arrangements.", "°C": [200, 300, 400], "forward": {"rev-vdW-DF2_zero_point_change_to_the_top_eV": -0.02, "rev-vdW-DF2_prefactor_over_the_top_at_300_°C_per_s": "5.5e+12", "log10_rate_constant_per_s": {"rev-vdW-DF2": [8.7, 9.5, 10.0], "r²SCAN+rVV10": [7.9, 8.8, 9.4], "optB88-vdW": [8.5, 9.3, 9.8], "RPBE": [5.9, 7.1, 8.0], "range": [2.8, 2.4, 2.0], "range_without_RPBE": [0.8, 0.7, 0.6]}}, "backward": {"rev-vdW-DF2_zero_point_change_to_the_top_eV": -0.04, "rev-vdW-DF2_prefactor_over_the_top_at_300_°C_per_s": "7.4e+13", "log10_rate_constant_per_s": {"rev-vdW-DF2": [4.3, 6.0, 7.2], "r²SCAN+rVV10": [1.6, 3.8, 5.4], "optB88-vdW": [5.6, 7.1, 8.1], "RPBE": [8.1, 9.2, 9.9], "range": [6.5, 5.4, 4.5], "range_without_RPBE": [4.0, 3.3, 2.7]}}, "from_the_gas": {"about": "Of an ideal gas that is trapped at every collision, and then either leaves or takes this step, on 15 sites a nm². It assumes a free way to where the path begins, which may be a ready hole in the layer, so the real chance may be orders of magnitude lower.", "collisions_per_site_and_s_at_10_Pa": [8400.0, 7600.0, 7000.0], "log10_chance_per_collision_if_the_way_in_is_free": {"rev-vdW-DF2": [0.0, 0.0, 0.0], "r²SCAN+rVV10": [0.0, 0.0, 0.0], "optB88-vdW": [0.0, 0.0, 0.0], "RPBE": [-10.4, -9.5, -8.8], "range": [10.4, 9.5, 8.8], "range_without_RPBE": [0.0, 0.0, 0.0]}}}, "in_rev-vdW-DF2": {"apart": {"Si3H8*": "Si to 2 Ni; H to 1 Ni (×2)", "H*": "H to 1 Ni and 1 Si", "SiH3SiHSiH3*": "Si to 1 Ni (×2); H to 1 Ni; Si to 3 Ni and 1 Si"}, "along_the_path": {"before": {"eV_against_the_top_on_the_structures_mesh": -0.01, "parting_Si5–H6_Å": 1.67, "bonded": "Si to 1 Ni (×2); H to 1 Ni (×2)"}, "top": {"eV_against_the_top_on_the_structures_mesh": 0.0, "parting_Si5–H6_Å": 1.74, "bonded": "Si to 1 Ni (×2); H to 1 Ni (×2)"}, "after": {"eV_against_the_top_on_the_structures_mesh": -0.19, "parting_Si5–H6_Å": 2.53, "bonded": "Si to 1 Ni and 1 Si; H to 2 Ni; Si to 1 Ni; H to 1 Ni"}}, "at_the_top": {"bonds_to_the_slab_Å": {"Si5–Ni(s)": [2.41], "H6–Ni(s)": [1.53], "Si8–Ni(s)": [2.46], "H10–Ni(s)": [1.56]}, "own_bonds_Å": {"Si1–H2": 1.49, "Si1–H3": 1.49, "Si1–H4": 1.49, "Si1–Si5": 2.36, "Si5–H6": 1.74, "Si5–H7": 1.5, "Si5–Si8": 2.35, "Si8–H9": 1.5, "Si8–H10": 1.65, "Si8–H11": 1.49}, "bader_charge_e": 0.14, "bader_charges_e": {"Si1": 2.0, "Si5": 1.0, "Si8": 1.77}, "work_function_eV": {"the_layer_alone": 5.7, "with_it": 5.35}, "wavenumbers_cm-1": "97i 57 73 107 123 134 142 172 182 308 366 413 425 474 495 575 663 678 715 831 905 910 912 920 1300 1587 1705 2081 2140 2150 2167 2174 2183", "to_the_nearest_spectators_Å": ["H7–C(l) 2.42", "H6–C(l) 2.69", "H9–O(l) 2.74"], "structure_Å": "Si1 0.00 0.00 3.77; H2 -0.30 0.97 4.87; H3 1.47 -0.22 3.67; H4 -0.68 -1.30 4.04; Si5 -0.76 0.93 1.73; H6 -0.82 -0.67 1.06; H7 0.16 2.09 1.52; Si8 -2.77 2.10 2.05; H9 -2.33 3.32 2.79; H10 -3.80 2.91 1.05; H11 -3.74 1.38 2.92; Ni(s) -0.68 -0.21 -0.39; Ni(s) -3.35 2.32 -0.33; C(l) 2.46 2.81 1.73; C(l) -2.82 -2.35 1.71; O(l) -0.55 5.40 2.90"}}, "doubts": ["Some of these results are doubtful; see the notes after them."], "notes_on_the_results": {"doubts": ["On PET-MAD 11 of 56 starts of Si3H8* broke up, so it may split where it reaches the slab, as most of those starts put it in a ready hole in the layer. Its state is only the lowest that stayed whole.", "On PET-MAD 71 of 112 starts of Si3H8* on the clean face broke up, so it may split as it lands. Its state is only the lowest that stayed whole.", "SiH3SiHSiH3* on the clean face is 0.74 eV higher in rev-vdW-DF2 in the lowest pose found with no bond past the usual limit.", "In rev-vdW-DF2 1 of 7 starts of SiH3SiHSiH3* on the clean face didn't stay as they were. The lowest of those became 2 SiH3* + SiH*, 0.01 eV above the given state, which may be short-lived."]}, "run_times": ["a search for a fragment's layers with the learned potential PET-MAD (112 atoms): 4,357 s on 16 vCPUs (AMD EPYC).", "anneals by molecular dynamics, and relaxations with a learned potential, and not DFT (84 atoms): 110 s on one shared H100.", "relaxations with a learned potential, and not DFT (84 atoms): 2 s on one shared H100.", "rev-vdW-DF2 relaxation of a slab in our DFT code, 5 runs (84 atoms): 111 to 246 s each on 16 vCPUs (AMD EPYC).", "rev-vdW-DF2 single point on a slab in our DFT code, with a search for lower electronic states, 4 runs (84 to 95 atoms): 28 to 841 s each on 16 vCPUs (AMD EPYC, Intel Xeon).", "a search for a fragment's poses with the learned potential PET-MAD (83 atoms): 1,081 s on 16 vCPUs (AMD EPYC).", "a search for a step's saddles with the learned potential PET-MAD, 2 runs (83 to 95 atoms): 1,136 to 2,628 s each on 16 vCPUs (AMD EPYC, Intel Xeon).", "a search for a fragment's poses among spectators with the learned potential PET-MAD (95 atoms): 1,136 s on 16 vCPUs (AMD EPYC).", "rev-vdW-DF2 search for a saddle and its ends in our DFT code, with the learned potential PET-MAD choosing the steps (95 atoms): 743 s on 16 vCPUs (AMD EPYC).", "r²SCAN+rVV10 single point on a slab in our DFT code, with a search for lower electronic states, 2 runs (84 to 95 atoms): 224 to 256 s each on 16 vCPUs (Intel Xeon).", "optB88-vdW single point on a slab in our DFT code, with a search for lower electronic states, 2 runs (84 to 95 atoms): 115 to 178 s each on 16 vCPUs (Intel Xeon).", "RPBE single point on a slab in our DFT code, with a search for lower electronic states, 2 runs (84 to 95 atoms): 32 to 112 s each on 16 vCPUs (AMD EPYC, Intel Xeon).", "rev-vdW-DF2 force constants of an adsorbate by finite differences in our DFT code, 2 runs (95 atoms): 349 to 1,145 s each on 16 vCPUs (AMD EPYC, Intel Xeon)."]}